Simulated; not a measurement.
{"formula": "K3Tl3PbO8", "space_group": "R-3m", "property": "Bader charges", "method": {"name": "r²SCAN, with Bader's analysis of the density", "program": "our DFT code", "known_error": "In our tests on over 100 crystals, our DFT code's and VASP's mean charges of an element differed by 0.01 e in the median, and by about 0.3 e at most, in perchlorates, where our DFT code's match a calculation with all the electrons."}, "notes": ["A Bader charge is not an oxidation state: in a salt it's usually smaller, and in an alloy it also counts how the atoms share the space.", "Our own script averages the atoms' charges, and gives any maximum of the density on a bond between two like atoms of a non-metal or metalloid to those atoms.", "The values leave out spin–orbit coupling.", "The remaining notes are on the crystal's structure and ground state.", "The gap in r²SCAN is typically 20 to 30% too narrow, by our tests."], "structure": {"cell": {"a": 6.807, "c": 18.736}, "sites": [["K", "9d", 0.5, 0, 0.5], ["Tl", "9e", 0.5, 0, 0], ["Pb", "3a", 0, 0, 0], ["O", "6c", 0, 0, 0.2703], ["O", "18h", 0.1591, 0.8409, 0.0621]], "relaxed_in": "r²SCAN", "starting_structure": "a calculated one from the Alexandria database"}, "values": {"mean_charges_e": {"K": 0.84, "Tl": 1.54, "Pb": 2.01, "O": -1.14}, "mean_basin_volumes_Å3": {"K": 19.0, "Tl": 16.6, "Pb": 14.2, "O": 15.4}}, "ground_state": {"method": "r²SCAN", "program": "our DFT code", "energy_above_hull_meV_per_atom": 0, "magnetic_order": "none"}, "notes_on_the_results": {"notes": ["The basins leave out 3% of the cell, where the density is under 0.001 electrons per bohr³."]}, "run_times": {"this_property": ["Our DFT code, r²SCAN single point with Bader charges (15 atoms, 196 k-points): 12 s on 4 vCPUs (AMD EPYC)."]}}